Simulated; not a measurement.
{"formula": "Ba2MgAg3Bi4", "space_group": "P-4m2", "property": "plasma frequency and Fermi velocity", "method": {"name": "r²SCAN+rVV10", "program": "The DFT code and BoltzTraP2 26.3.1", "known_error": "In our tests on 28 metals, its plasma frequencies missed the measured ones by 13% in the median and were mostly too high, most of all in the magnets Fe and FeSn, at 1.7 and 2.6 times the measured."}, "notes": ["BoltzTraP2 interpolated the bands from 1176 irreducible k-points. The sums over the Fermi surface are at 300 K, without spin–orbit coupling. The plasma frequency is Drude's, unscreened. All electrons are taken to have one mean free path λ, which isn't calculated. Correlations that make electrons heavier are left out."], "structure": {"cell": {"a": 4.925, "c": 12.104}, "sites": [["Ba", "2g", 0, 0.5, 0.2562], ["Mg", "1a", 0, 0, 0], ["Ag", "1b", 0.5, 0.5, 0], ["Ag", "2g", 0, 0.5, 0.6326], ["Bi", "1c", 0.5, 0.5, 0.5], ["Bi", "1d", 0, 0, 0.5], ["Bi", "2g", 0, 0.5, 0.8641]], "relaxed_in": "r²SCAN+rVV10", "starting_structure": "a calculated one from the Alexandria database"}, "values": {"plasma_frequency_eV": 3.87, "rms_fermi_velocity_1e5_m_per_s": 12.3, "resistivity_times_mean_free_path_1e-16_ohm_m2": 42.8, "lowest_plasma_frequency_eV": 0.44, "highest_plasma_frequency_eV": 4.72, "resistivity_times_mean_free_path_along_best_axis_1e-16_ohm_m2": 28.8, "resistivity_times_mean_free_path_along_worst_axis_1e-16_ohm_m2": null}, "ground_state": {"method": "r²SCAN+rVV10", "program": "dft", "energy_above_hull_meV_per_atom": 23, "magnetic_order": "none"}, "notes_on_the_results": {"notes": ["The plasma frequency is 4.72 eV in the ab plane and 0.44 along c, with a root mean square of 3.87. On their own k-mesh, these sums have 0.11 states per eV and atom at the Fermi level.", "The resistivity times λ is 28.8 × 10⁻¹⁶ Ω m² in the ab plane and 1600 along c, with a harmonic mean of 42.8. A product of over 999 isn't given as a value, since it is only rough, and the k-mesh's noise can make it far too low."]}, "run_times": {"this_property": ["r²SCAN+rVV10 single point with band energies, 9 runs (10 atoms, 144 k-points): from 10 s (bands at 40 k-points) to 59 s (bands at 1,176 k-points) on 16 vCPUs (AMD EPYC), summing to 5.5 min.", "BoltzTraP2, band interpolation and Boltzmann transport, 5 runs (10 atoms, 5 bands): from 7 s (40 irreducible k-points) to 14 s (1,176 irreducible k-points) on 4 vCPUs (AMD EPYC), summing to 44 s.", "Together these used 92 vCPU-minutes."]}}